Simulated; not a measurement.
{"formula": "Mn3O4", "space_group": "I4_1/amd", "property": "lattice thermal conductivity", "of": {"temperature_K": 600}, "method": {"name": "the phonons' Boltzmann equation with three-phonon, four-phonon and isotope scattering but none by spins, and wave-like tunnelling between branches, on forces from r²SCAN+U", "program": "The DFT code, phono3py 4.13 and FourPhonon 1.3, with our own scripts for the force constants", "known_error": "In our test of r²SCAN near 300 K on 44 crystals that are bonded in three dimensions, it lay typically 13% above single crystals' measured values and 50% above polycrystals', and one in ten was off by a factor of 2. None of those was a metal or a magnet, or held hydrogen."}, "notes": ["The conductivity is a mean over directions, for the perfect lattice as it is at 0 K, whether or not that survives to this temperature.", "The force constants were fitted to the forces in 72 randomly displaced supercells, with Born charges found by perturbation theory with PBEsol+U, on the crystal as relaxed in that, with a U of 3.9 eV on Mn.", "The strongest bonds set the cubic forces' share, which says little of a loosely held atom.", "The carriers' medians are weighted by the heat that each mode carries, and that of the free path needn't be the product of the other two. These medians follow whichever modes still carry the heat, so more scattering can raise them.", "Branches are counted from the lowest at each wavevector.", "The phonons' mesh has 490 wavevectors, and a listed mode's share of the heat is that of all its equivalent wavevectors together. The modes nearest Γ also stand for the longer waves that the mesh misses, so their shares, and those of the lowest frequencies, depend on the mesh.", "Tunnelling between branches is in the conductivity, and is left out of the shares of the heat and of the medians.", "The grains' walls are taken to scatter every phonon. The values by axis within one grain have the bulk crystal's tunnelling.", "An element's sites are numbered in the order in which the structure lists them.", "The heat capacity and the diffusivity too are the vibrations' alone.", "Wavevectors q are in the reciprocal axes of the conventional cell.", "The remaining notes are on the crystal's structure and ground state.", "In our tests on oxides, the gap in r²SCAN with a U missed measured ones by 0.5 eV on average, and was about as often too wide as too narrow.", "r²SCAN+U can choose the wrong magnetic order, or give one to a crystal that really has none."], "caution": "The crystal's structure or ground state is in some doubt; see the notes after the results.", "values": {"conductivity_W_per_m_K": 6.4, "conductivity_by_axis_W_per_m_K": {"a": 7.6, "b": 7.6, "c": 4.0}, "isotopically_pure_conductivity_W_per_m_K": 6.4, "conductivity_in_100_nm_grains_W_per_m_K": 5.0, "conductivity_by_axis_within_one_100_nm_grain_W_per_m_K": {"a": 6.1, "b": 6.1, "c": 2.9}, "frequency_below_which_heat_is_carried_in_100_nm_grains_cm-1": {"50%": 92, "90%": 367}, "percent_of_heat_by_the_lowest_three_branches_in_100_nm_grains": 67, "lattice_thermal_diffusivity_mm2_per_s": 1.9, "isochoric_heat_capacity_MJ_per_m3_K": 3.41, "heat_carriers": {"median_free_path_nm": 23, "median_speed_km_per_s": 3.2, "median_lifetime_ps": 6.2, "percent_of_heat_capacity_that_carries_half_the_heat": 1.1}, "frequency_below_which_heat_is_carried_cm-1": {"50%": 81, "90%": 302}, "percent_of_heat_by_frequency_cm-1": {"0 to 50": 21, "50 to 100": 44, "100 to 150": 14, "150 to 200": 3, "200 to 250": 2, "250 to 300": 6, "300 to 350": 2, "350 to 400": 2, "400 to 450": 2, "over 450": 5}, "percent_of_heat_by_branch": {"1": 23, "2": 34, "3": 18, "4": 3, "5": 2, "6": 1, "7 to 42": 20}, "modes_that_carry_the_most_heat": [{"branch": 3, "at": "q = (1/7, 0, 0)", "equivalent_wavevectors": 4, "frequency_cm-1": 61, "speed_km_per_s": 6.8, "lifetime_ps": 12, "percent_of_heat": 4.3}, {"branch": 3, "at": "q = (1/7, 0, 1/5)", "equivalent_wavevectors": 8, "frequency_cm-1": 73, "speed_km_per_s": 6.5, "lifetime_ps": 6.2, "percent_of_heat": 3.1}, {"branch": 2, "at": "q = (2/7, 1/7, 1/5)", "equivalent_wavevectors": 16, "frequency_cm-1": 71, "speed_km_per_s": 4.1, "lifetime_ps": 9.8, "percent_of_heat": 3.0}, {"branch": 1, "at": "q = (1/7, 0, 1/5)", "equivalent_wavevectors": 8, "frequency_cm-1": 30, "speed_km_per_s": 3.0, "lifetime_ps": 29, "percent_of_heat": 3.0}, {"branch": 2, "at": "q = (1/7, 1/7, 1/5)", "equivalent_wavevectors": 8, "frequency_cm-1": 55, "speed_km_per_s": 3.9, "lifetime_ps": 18, "percent_of_heat": 2.9}, {"branch": 1, "at": "q = (1/7, 0, 0)", "equivalent_wavevectors": 4, "frequency_cm-1": 18, "speed_km_per_s": 2.4, "lifetime_ps": 66, "percent_of_heat": 2.9}, {"branch": 2, "at": "q = (1/7, 0, 0)", "equivalent_wavevectors": 4, "frequency_cm-1": 27, "speed_km_per_s": 3.3, "lifetime_ps": 29, "percent_of_heat": 2.4}, {"branch": 3, "at": "q = (1/7, 1/7, 1/5)", "equivalent_wavevectors": 8, "frequency_cm-1": 87, "speed_km_per_s": 5.9, "lifetime_ps": 6.1, "percent_of_heat": 2.2}], "heat_capacity_weighted_anharmonic_linewidth_percent_of_frequency": 3.4, "cubic_forces_at_classical_thermal_displacements_percent_of_harmonic": 24, "four_phonon_percent_of_heat_carrying_phonons_scattering": 10, "tunnelling_percent_of_conductivity": 11}, "structure": {"origin_choice": 2, "cell": {"a": 5.78, "c": 9.478}, "sites": [["Mn", "4a", 0, 0.75, 0.125], ["Mn", "8d", 0, 0, 0.5], ["O", "16h", 0, 0.0277, 0.258]], "relaxed_in": "r²SCAN+U (U = 1.7 eV on Mn)", "starting_structure": "a measured one from the Crystallography Open Database"}, "ground_state": {"method": "r²SCAN+U", "program": "dft", "energy_above_hull_meV_per_atom": 0, "magnetic_order": "antiferromagnetic"}, "notes_on_the_results": {"notes": ["The forces are those of the antiferromagnetic state that was calculated, at 0 K. Its spins or orbitals then have less symmetry than the crystal, so the fit averages the force constants over their domains, and misses the harmonic forces by 2.5%. Heat that the spins carry is left out, and so is their scattering of phonons. That scattering would lower the lattice's part, above all where the spins are disordered. In our test at 300 K, MnF₂, MnO and MnTe, and NiO and Fe₂O₃ with a U, came out at 0.7 to 1.4 times their measured conductivities, but Cr₂O₃ at 3.4 times.", "The conductivity would be 11% higher without four-phonon scattering, and unchanged in the relaxation-time approximation.", "Our own correction for the longest sound waves, which phono3py's mesh samples poorly, gives 11% of the conductivity.", "Tunnelling isn't calculated again for the mean values without four-phonon scattering, with one isotope of each element and in grains, but is held at 0.69 W/(m K).", "By the fitted force constants, the lowest optical mode at Γ is 123 cm⁻¹, moving the atoms mostly perpendicular to c, with 81% of its kinetic energy on Mn (67% on Mn2 and 14% on Mn1) and 19% on O; and the lowest mode of the waves that double the cell, at q = (1/2, 0, 1/2), is 81 cm⁻¹, moving the atoms mostly perpendicular to c, with 70% of its kinetic energy on Mn (57% on Mn2 and 13% on Mn1) and 30% on O.", "A separate calculation of its harmonic spectrum, by frozen waves, found no imaginary mode at its own wavevectors.", "The remaining notes are on the crystal's structure and ground state.", "In its magnetic order, a distortion strains the crystal by up to 0.5% and shifts atoms by up to 0.02 Å, which is averaged out in the structure that is given."]}, "run_times": {"this_property": ["Drawing of randomly displaced supercells: 1 s on 4 vCPUs (AMD EPYC).", "r²SCAN+U single point, 61 runs (spin-polarised): from 45 s (42 atoms, 12 k-points) to 4.8 min (42 atoms, 18 k-points) on 4 vCPUs, summing to 2.0 h.", "r²SCAN+U single point, 8 runs (spin-polarised): from 28 s (56 atoms, 12 k-points) to 57 s (70 atoms, 12 k-points) on 16 vCPUs, summing to 5.8 min.", "r²SCAN+U single point, 7 runs (spin-polarised): from 4 s (42 atoms, 18 k-points) to 4 s (70 atoms, 12 k-points) on one H100 GPU, summing to 28 s.", "PBEsol+U single point, 5 runs (14 atoms, spin-polarised): from 7 s (32 k-points, light settings) to 24 s (245 k-points) on 4 vCPUs, summing to 72 s.", "PBEsol+U search for the lowest filling of the orbitals, 2 runs (14 atoms, 16 k-points, spin-polarised, light settings): 5 to 6 s each on 4 vCPUs.", "PBEsol+U relaxation (14 atoms, 4×4×4 k-mesh, spin-polarised, 5 steps): 17 s on 4 vCPUs (Intel Xeon 6975P-C).", "PBEsol+U single point with band energies, 3 runs (14 atoms, 245 k-points, spin-polarised): from 43 s (bands at 74 k-points) to 63 s (bands at 100 k-points) on 4 vCPUs (Intel Xeon 6975P-C), summing to 2.7 min.", "PBEsol+U DFPT permittivity and Born charges with their ground state (14 atoms, 144 k-points, 288-point k-mesh for the field's response in a reduced basis, spin-polarised): 2.2 min on one H100 GPU.", "phono3py and FourPhonon, phonon Boltzmann transport with three-phonon scattering and randomly sampled four-phonon processes, after a fit of force constants to given forces (14 atoms, 490 three-phonon q-points): 2.6 min on 16 vCPUs (Intel Xeon).", "Together these used 10 vCPU-hours and 2.6 min of an H100."]}}